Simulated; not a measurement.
{"formula": "Cr4Al11", "space_group": "P-1", "property": "magnetic moments under pressure", "method": {"name": "r²SCAN, from cells of slightly less and more volume with the shape and atoms relaxed, at 0 K", "program": "dft", "known_error": "In our tests of r²SCAN on three strongly magnetic metals, the net moment's fall with pressure was within 12% of the measured one in two of them, but three times too small in YFe₂, and in 29 crystals whose d ln m/d ln V was 1 or more, another meta-GGA found no magnetic order in half, and typically differed by a factor of two in the rest."}, "notes": ["The remaining notes are on the crystal's structure and ground state.", "r²SCAN puts the magnetic metals Cr, Fe and Co too low in energy beside many of their compounds, so one that has been made can seem unstable, most of all where that element is among its competing phases.", "r²SCAN can give a metal moments that are too large, or that the real one lacks, and can choose the wrong order."], "values": {"log_moment_slope_with_log_volume": 2.29, "hydrostatic_bulk_modulus_GPa": 97.8}, "structure": {"cell": {"a": 5.105, "b": 5.2, "c": 8.914, "alpha": 72.89, "beta": 87.64, "gamma": 79.23}, "sites": [["Cr", "2i", 0.3485, 0.8653, 0.6035], ["Cr", "2i", 0.344, 0.6028, 0.134], ["Al", "1a", 0, 0, 0], ["Al", "2i", 0.0785, 0.8466, 0.3246], ["Al", "2i", 0.1505, 0.553, 0.8758], ["Al", "2i", 0.1386, 0.3054, 0.3802], ["Al", "2i", 0.3965, 0.3511, 0.6301], ["Al", "2i", 0.4643, 0.1044, 0.1239]], "relaxed_in": "r²SCAN", "starting_structure": "a calculated one from the Materials Cloud three-dimensional crystals database, as copied in the data set Massive Atomic Diversity"}, "ground_state": {"method": "r²SCAN", "program": "dft", "energy_above_hull_meV_per_atom": 78, "magnetic_order": "antiferromagnetic"}, "notes_on_the_results": {"notes": ["With 2% less and more volume (steps of 0.02 in ln V), and the shape and atoms relaxed, in the same magnetic order, the pressure changes by +2.05 and −1.86 GPa, which is a bulk modulus of 97.8 GPa. Each 1% of volume changes a by 0.41%, b by 0.38% and c by 0.25%, and the angles too.", "The integral of the spin density's size, which is 0.74 μB per atom, changes by −4.55% when squeezed and by +4.60% when stretched, so d ln m/d ln V is 2.29."]}, "run_times": {"this_property": ["r²SCAN relaxation in a fixed cell, 9 runs (30 atoms, 250 k-points, spin-polarised): from 3.1 min (2 steps) to 22 min (5 steps) on 16 vCPUs, summing to 2.0 h."]}}